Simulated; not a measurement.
{"material": "ZrO2 with B on 12.5% of the cation sites and compensating vacancies on 3.12% of the O sites, stress-free", "wanted": "its permittivity, stiffness and piezoelectric constants", "series": ["ZrO2 with 4 X on cation sites and 2 anion vacancies, in a cell of 32 formula units, stress-free: the element X changes", "Fluorite oxides with 4 B on cation sites and 2 anion vacancies, in a cell of 32 formula units, stress-free: the host changes", "ZrO2 with 2n B on cation sites and n anion vacancies, in a cell of 32 formula units, stress-free: the number n changes"], "method": "Plane-wave PAW DFT in our DFT code, at 0 K, in a neutral periodic cell of 32 formula units, Zr28B4O62, with a smooth cutoff centred at 570 eV (510 in HSE06). Structures were searched with the learned potential PET-MAD, and relaxed on the forces of r²SCAN+rVV10. The cations are in one fixed quasi-random arrangement. Vacancies and guest anions are on the lowest sites that a search of each stress-free phase found. The search for the tetragonal phase leans against forms in which Hf and Zr lose their eighth bond, so such a form can lie lower. The cell's edges are relaxed and its angles held, but for the monoclinic one. Values in r²SCAN, PBEsol, LDA and HSE06 are each relaxed again in that functional, on its own lattice. Gaps are between the last filled and the first empty level on four k-points that include Γ, after a search for lower electronic states. Optical permittivities and Born charges are by perturbation theory, on k-points that our DFT code refines. The ions' harmonic response, the stiffness and the Berry phases are by finite differences on the k-point (¼, ¼, ¼), and in HSE06 on those four points.", "definitions": "Permittivities are relative and at fixed strain, stiffnesses are at fixed field, and piezoelectric constants are the proper ones. All are those of one domain, with no part from moving walls, hopping defects or a change of phase. Axes 1, 2 and 3 are x, y and z, which lie along or near each cell's a, b and c. In the polar phase a is the long axis, and c points along the polarisation as counted from the fluorite structure. The tetragonal phase has a cell like the fluorite's, and its fourfold axis is that of its largest shift, which is usually a. d33f is along c, with the plane across it clamped. A mean is a third of the trace. The effective polar frequency is that at which one vibration with all the Born charges' strength would give the ions' part of the permittivity. The shifts are means along axis 3, for a field or a strain along it, and linearity is tested only there. Coordinations are Hoppe's effective ones.", "known_errors": ["Mean errors of r²SCAN+rVV10 against measurements at room temperature, with marks that were set beforehand: monoclinic and polar fluorites' static permittivity, 17% on 4 values (mark 25%); bulk yttria-stabilised zirconia's static permittivity, 21% on 4 values (mark 20%) and 44% on 1 change with doping, which misses; doped tetragonal and cubic films' static permittivity, 41% on 6 values (mark 25%), which misses; yttria-stabilised zirconia's optical permittivity, 9% on 1 value (mark 10%).", "For HfO2 and its alloys alone, the sizes were off by these amounts: static permittivity −31 to +145% (8 values).", "For ZrO2 and its alloys alone, the sizes were off by these amounts: static permittivity −11 to +27% (6 values); optical permittivity +9% (1 value).", "Laboratories differ by up to about half on these permittivities. Stiffnesses, piezoelectric constants, strained films and uncompensated vacancies weren't checked against measurements.", "Against denser k-meshes, in one or two doped cells, the semilocal permittivities, stiffnesses and e33 moved by 0.2% at most, and the shears' e by under 2%, but the one k-point splits tetragonal HfO2's two equal principal values by up to 6%.", "In 16 polar cells VASP, along our DFT code's patterns of shifts, differed on average by 2.9% in the ions' part of ε33, 3.7% in e33 and 0.6% in C33.", "In 3 doped hafnias, the standard deviation between two or three quasi-random arrangements was 0 to 2% in the monoclinic phase's mean static permittivity, 1 to 5% in the polar one's, 18 to 39% in the tetragonal one's and 7 to 43% in e33.", "In 5 doped zirconias, the standard deviation between two or three quasi-random arrangements was 0 to 1% in the monoclinic phase's mean static permittivity, 1 to 10% in the polar one's, 2 to 7% in the tetragonal one's and 3 to 32% in e33."], "doubts": ["Some of these results are doubtful; see the notes after them."], "phases": {"polar orthorhombic (Pca2₁)": {"mean_static_permittivity": {"r²SCAN+rVV10": 23.6, "PBEsol": 24.6, "LDA": 23.9}, "static_permittivity_11_22_33": {"r²SCAN+rVV10": [19.5, 23.3, 27.9], "PBEsol": [20.5, 24.6, 28.5], "LDA": [19.8, 23.1, 28.8]}, "mean_optical_permittivity": {"r²SCAN+rVV10": 4.68, "PBEsol": 5.08, "LDA": 5.08}, "e33_C_per_m2": {"r²SCAN+rVV10": -0.78, "PBEsol": -0.76, "LDA": -0.7}, "e31_C_per_m2": {"r²SCAN+rVV10": -0.89, "PBEsol": -0.91, "LDA": -0.29}, "e32_C_per_m2": {"r²SCAN+rVV10": -0.63, "PBEsol": -0.65, "LDA": -0.43}, "e15_C_per_m2": {"r²SCAN+rVV10": -0.17, "PBEsol": -0.2, "LDA": -0.04}, "e24_C_per_m2": {"r²SCAN+rVV10": 0.42, "PBEsol": 0.41, "LDA": 0.53}, "d33_pm_per_V": {"r²SCAN+rVV10": -1.4, "PBEsol": -1.4, "LDA": -1.9}, "d31_pm_per_V": {"r²SCAN+rVV10": -2.1, "PBEsol": -2.3, "LDA": 0.3}, "d32_pm_per_V": {"r²SCAN+rVV10": -1.0, "PBEsol": -1.1, "LDA": -1.0}, "d15_pm_per_V": {"r²SCAN+rVV10": -2.5, "PBEsol": -3.2, "LDA": -0.2}, "d24_pm_per_V": {"r²SCAN+rVV10": 7.4, "PBEsol": 7.8, "LDA": 9.8}, "d33f_pm_per_V": {"r²SCAN+rVV10": -2.34, "PBEsol": -2.4, "LDA": -2.09}, "C11_C22_C33_GPa": {"r²SCAN+rVV10": [296, 299, 343], "PBEsol": [284, 283, 328], "LDA": [313, 302, 349]}, "C23_C13_C12_GPa": {"r²SCAN+rVV10": [100, 99, 99], "PBEsol": [96, 96, 95], "LDA": [105, 111, 107]}, "C44_C55_C66_GPa": {"r²SCAN+rVV10": [59, 59, 66], "PBEsol": [55, 56, 62], "LDA": [58, 61, 67]}, "Hill_bulk_and_shear_moduli_GPa": {"r²SCAN+rVV10": [170, 76], "PBEsol": [163, 72], "LDA": [179, 76]}, "gap_eV": {"r²SCAN+rVV10": 4.12, "PBEsol": 3.66, "LDA": 3.63}, "lattice_constants_A": {"r²SCAN+rVV10": [5.248, 5.117, 5.028], "PBEsol": [5.235, 5.113, 5.019], "LDA": [5.185, 5.072, 4.982]}, "no_value": {"r²SCAN": "It distorted past our own limits for counting it as that phase, or changed its variant. It ended 0.36 Å rms from the pure polar phase, with 5 atoms over 0.7 Å from its sites, and 27% of the way to the tetragonal phase.", "HSE06": "It distorted past our own limits for counting it as that phase, or changed its variant. It ended 0.37 Å rms from the pure polar phase, with 5 atoms over 0.7 Å from its sites, and 28% of the way to the tetragonal phase."}, "what_explains_them_in_r²SCAN+rVV10": {"volume_per_cation_site_A3": 33.75, "density_g_per_cm3": 5.518, "by_element": {"B": {"coordination": 3.0, "bond_A": 1.383, "bader_charge_e": 2.42, "mean_born_charge_e": 2.43, "shift_against_O_pm_per_MV_per_cm": -0.32, "shift_against_O_pm_per_percent_of_strain": 0.15}, "Zr": {"coordination": 6.5, "bond_A": 2.136, "bader_charge_e": 2.69, "mean_born_charge_e": 5.24, "shift_against_O_pm_per_MV_per_cm": 1.11, "shift_against_O_pm_per_percent_of_strain": -0.69}, "O": {"coordination": 2.8, "bond_A": 1.984, "bader_charge_e": -1.37, "mean_born_charge_e": -2.52}}, "largest_shear_stress_that_the_held_shape_leaves_GPa": 1.6, "anions'_mean_polar_shift_A": 0.204, "vacancies'_and_guest_anions'_sites": [{"what": "anion vacancy", "bonded_sites": ["B", "B", "Zr", "Zr"], "nearest_dopant_A": 2.1, "nearest_vacancy_A": 2.7}, {"what": "anion vacancy", "bonded_sites": ["B", "B", "Zr", "Zr"], "nearest_dopant_A": 2.2, "nearest_vacancy_A": 2.7}], "effective_polar_frequency_per_cm": 306, "ions'_part_of_the_permittivity_33": {"linear": 23.2, "between fields of ±1 MV/cm": 23.3}, "with_the_ions_clamped": {"e33_C_per_m2": 0.44, "C33_GPa": 446}, "ions'_part_of_e33_C_per_m2": {"linear": -1.22, "between strains of ±0.5%": -1.22}}}, "tetragonal (P4₂/nmc)": {"not_found": "It distorted past our own limits for counting it as that phase. It ended 0.45 Å rms from the pure tetragonal phase, with 13 atoms over 0.7 Å from its sites, and 15% of the way to the monoclinic phase."}, "monoclinic (P2₁/c)": {"mean_static_permittivity": {"r²SCAN+rVV10": 17.4, "r²SCAN": 17.8, "PBEsol": 18.2, "LDA": 17.1, "HSE06": 17.3}, "static_permittivity's_principal_values": {"r²SCAN+rVV10": [15.2, 17.9, 19.0], "r²SCAN": [15.6, 18.3, 19.6], "PBEsol": [15.9, 18.8, 19.9], "LDA": [15.0, 17.7, 18.6], "HSE06": [15.2, 17.7, 18.9]}, "mean_optical_permittivity": {"r²SCAN+rVV10": 4.54, "r²SCAN": 4.52, "PBEsol": 4.92, "LDA": 4.92, "HSE06": 4.21}, "Hill_bulk_and_shear_moduli_GPa": {"r²SCAN+rVV10": [179, 80]}, "gap_eV": {"r²SCAN+rVV10": 4.17, "r²SCAN": 4.21, "PBEsol": 3.7, "LDA": 3.68, "HSE06": 5.38}, "lattice_constants_A": {"r²SCAN+rVV10": [5.297, 5.144, 5.174], "r²SCAN": [5.314, 5.162, 5.182], "PBEsol": [5.289, 5.139, 5.166], "LDA": [5.245, 5.097, 5.129], "HSE06": [5.3, 5.156, 5.164]}, "what_explains_them_in_r²SCAN+rVV10": {"angles_deg": [90.0, 90.0, 98.6], "volume_per_cation_site_A3": 34.85, "density_g_per_cm3": 5.345, "by_element": {"B": {"coordination": 3.0, "bond_A": 1.383, "bader_charge_e": 2.43, "mean_born_charge_e": 2.59, "shift_against_O_pm_per_MV_per_cm": 0.14}, "Zr": {"coordination": 6.5, "bond_A": 2.132, "bader_charge_e": 2.68, "mean_born_charge_e": 5.2, "shift_against_O_pm_per_MV_per_cm": 0.55}, "O": {"coordination": 2.9, "bond_A": 1.983, "bader_charge_e": -1.37, "mean_born_charge_e": -2.52}}, "largest_shear_stress_that_the_held_shape_leaves_GPa": 0.4, "vacancies'_and_guest_anions'_sites": [{"what": "anion vacancy", "bonded_sites": ["B", "B", "Zr", "Zr"], "nearest_dopant_A": 2.2, "nearest_vacancy_A": 5.3}, {"what": "anion vacancy", "bonded_sites": ["B", "Zr", "Zr"], "nearest_dopant_A": 2.0, "nearest_vacancy_A": 5.3}], "effective_polar_frequency_per_cm": 370, "ions'_part_of_the_permittivity_33": {"linear": 13.5, "between fields of ±1 MV/cm": 13.5}}}}, "changes": {"from": "ZrO2, stress-free", "the polar phase's mean static permittivity": {"r²SCAN+rVV10": -1.4, "PBEsol": -1.8, "LDA": -0.6, "methods_agree_on_the_sign": "yes"}, "the polar phase's e33, in C/m²": {"r²SCAN+rVV10": 0.88, "PBEsol": 0.8, "LDA": 1.08, "methods_agree_on_the_sign": "yes"}, "the polar phase's d33 with its plane clamped, in pm/V": {"r²SCAN+rVV10": 2.09, "PBEsol": 1.89, "LDA": 2.67, "methods_agree_on_the_sign": "yes"}, "the monoclinic phase's mean static permittivity": {"r²SCAN+rVV10": -2.4, "r²SCAN": -2.3, "PBEsol": -2.4, "LDA": -2.4, "HSE06": -1.9, "methods_agree_on_the_sign": "yes"}}, "r²SCAN+rVV10_structure_of_the_polar_phase": {"cell_A": [[10.495, 0.0, 0.0], [0.0, 10.234, 0.0], [0.0, 0.0, 10.056]], "fractional_positions": {"B": "0.9470 0.0977 0.0010; 0.8034 0.5962 0.7425; 0.4445 0.5979 0.4950; 0.5566 0.1368 0.2569", "Zr": "0.9822 0.9824 0.5099; 0.0265 0.7636 0.7638; 0.0202 0.7552 0.2504; 0.9774 0.4702 0.9906; 0.9855 0.4885 0.5112; 0.0062 0.2482 0.7519; 0.0067 0.2505 0.2563; 0.7653 0.9738 0.7663; 0.7747 0.9739 0.2448; 0.7449 0.7516 0.0040; 0.7351 0.7463 0.4937; 0.7707 0.4959 0.2429; 0.7222 0.2621 0.0093; 0.7458 0.2429 0.5164; 0.5015 0.9971 0.9836; 0.4912 0.9766 0.5047; 0.5135 0.7373 0.7503; 0.5080 0.7414 0.2373; 0.4835 0.4739 0.0157; 0.5135 0.2620 0.7305; 0.2675 0.9889 0.7567; 0.2724 0.9884 0.2420; 0.2488 0.7596 0.9979; 0.2292 0.7633 0.5032; 0.2646 0.4801 0.7469; 0.2294 0.5061 0.2210; 0.2338 0.2492 0.9986; 0.2282 0.2424 0.5046", "O": "0.8661 0.8371 0.8717; 0.8888 0.8485 0.6285; 0.8649 0.8570 0.3826; 0.8808 0.8376 0.1361; 0.9183 0.5843 0.8128; 0.8136 0.5916 0.6042; 0.9242 0.6007 0.3459; 0.8368 0.5880 0.0751; 0.8699 0.3290 0.8876; 0.8979 0.3437 0.6162; 0.8470 0.3622 0.3766; 0.8801 0.3518 0.1314; 0.9350 0.0822 0.8654; 0.8378 0.0946 0.6181; 0.9176 0.0970 0.3458; 0.8366 0.0935 0.0801; 0.6172 0.8642 0.8728; 0.6413 0.8702 0.6243; 0.6153 0.8827 0.3688; 0.6444 0.8870 0.1184; 0.6964 0.6373 0.8059; 0.5517 0.6473 0.5555; 0.6763 0.6494 0.3218; 0.5830 0.6453 0.0708; 0.5965 0.3597 0.8916; 0.6385 0.3603 0.6129; 0.6325 0.3968 0.1402; 0.6671 0.1138 0.8748; 0.5863 0.1228 0.5923; 0.6694 0.1516 0.3280; 0.5707 0.1412 0.1200; 0.3782 0.8524 0.8739; 0.3861 0.8464 0.6269; 0.3638 0.8515 0.3697; 0.4055 0.8710 0.1208; 0.4298 0.5848 0.8384; 0.3346 0.5944 0.5756; 0.4297 0.5815 0.3607; 0.3505 0.6221 0.1132; 0.3574 0.3541 0.8753; 0.3699 0.3354 0.6160; 0.3565 0.3706 0.1317; 0.4311 0.0902 0.8159; 0.3201 0.0749 0.5597; 0.4490 0.0941 0.3197; 0.3191 0.0863 0.0618; 0.1356 0.8831 0.8776; 0.1320 0.8917 0.6301; 0.1127 0.8929 0.3794; 0.1577 0.8630 0.1394; 0.1771 0.6392 0.8421; 0.0781 0.6500 0.5915; 0.1751 0.6509 0.3458; 0.0955 0.6187 0.1020; 0.1118 0.3853 0.8674; 0.1337 0.3875 0.6222; 0.1126 0.3855 0.3733; 0.1172 0.3721 0.1185; 0.1820 0.1561 0.8152; 0.0752 0.1479 0.5742; 0.1854 0.1572 0.3120; 0.0535 0.1430 0.0652"}}, "notes_on_the_results": {"doubts": ["In every method the polar cell lies 26% of the way from the pure phase to the tetragonal phase, so its piezoelectric constants can be far from an undistorted one's."]}, "run_times": ["one phase's search with PET-MAD, and its r²SCAN+rVV10 relaxations in our DFT code, 6 runs (94 atoms): 1,019 to 4,985 s each on 8 vCPUs (AMD EPYC).", "r²SCAN+rVV10 relaxations and responses to fields and strains, for 3 phases, in our DFT code (94 atoms): 2,862 s on 16 vCPUs (AMD EPYC).", "the phases relaxed again in r²SCAN, in our DFT code, with steps from PET-MAD (94 atoms): 364 s on 8 vCPUs (AMD EPYC).", "r²SCAN relaxations and responses to fields and strains, for 1 phase, in our DFT code (94 atoms): 389 s on 16 vCPUs (AMD EPYC).", "the phases relaxed again in PBEsol, in our DFT code, with steps from PET-MAD (94 atoms): 330 s on 8 vCPUs (AMD EPYC).", "PBEsol relaxations and responses to fields and strains, for 2 phases, in our DFT code (94 atoms): 791 s on 16 vCPUs (AMD EPYC).", "the phases relaxed again in LDA, in our DFT code, with steps from PET-MAD (94 atoms): 200 s on 8 vCPUs (AMD EPYC).", "LDA relaxations and responses to fields and strains, for 3 phases, in our DFT code (94 atoms): 932 s on 16 vCPUs (AMD EPYC).", "HSE06 relaxations and responses to fields and strains, for 3 phases, in our DFT code (94 atoms): 405 s on one H200."]}